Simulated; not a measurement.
{"formula": "Ba2Ag3AuIn4", "space_group": "P-4m2", "property": "Bader charges", "method": {"name": "r²SCAN, with Bader's analysis of the density", "program": "our DFT code", "known_error": "In our tests on over 100 crystals, our DFT code's and VASP's mean charges of an element differed by 0.01 e in the median, and by about 0.3 e at most, in perchlorates, where our DFT code's match a calculation with all the electrons."}, "notes": ["Sites are numbered by element in the order of the structure's list, and are given only where an element's atoms differ by 0.05 e or more.", "A Bader charge is not an oxidation state: in a salt it's usually smaller, and in an alloy it also counts how the atoms share the space.", "Our own script averages the atoms' charges, and gives any maximum of the density on a bond between two like atoms of a non-metal or metalloid to those atoms.", "Electrons between the atoms, as in an electride, count as an atom's unless the density has a maximum there.", "The values leave out spin–orbit coupling."], "structure": {"cell": {"a": 4.832, "c": 11.51}, "sites": [["Ba", "2g", 0, 0.5, 0.2447], ["Ag", "1a", 0, 0, 0], ["Ag", "2g", 0, 0.5, 0.6344], ["Au", "1b", 0.5, 0.5, 0], ["In", "1c", 0.5, 0.5, 0.5], ["In", "1d", 0, 0, 0.5], ["In", "2g", 0, 0.5, 0.8802]], "relaxed_in": "r²SCAN", "starting_structure": "a calculated one from the Alexandria database"}, "values": {"mean_charges_e": {"Ba": 1.3, "Ag": -0.63, "Au": -0.98, "In": 0.06}, "charges_of_unlike_sites_e": {"Ag1": -0.48, "Ag2": -0.7, "In1": -0.01, "In2": -0.01, "In3": 0.14}, "mean_basin_volumes_Å3": {"Ba": 28.4, "Ag": 26.4, "Au": 28.9, "In": 26.0}}, "ground_state": {"method": "r²SCAN", "program": "our DFT code", "energy_above_hull_meV_per_atom": 39, "magnetic_order": "none"}, "run_times": {"this_property": ["Our DFT code, r²SCAN single point with Bader charges (10 atoms, 294 k-points): 35 s on 4 vCPUs (AMD EPYC)."]}}